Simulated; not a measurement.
{"series": "Loss of OiPr from B(OiPr)ₙ(NMe2)₃₋ₙ as a radical, in the gas", "what_changes": "the number of OiPr ligands, n", "about": "These values are gathered from the members' own records, and the series may have further members that aren't given here. A pair of members is compared in the methods that have both. The methods disagree on it if two put it in opposite orders, each by more than any stated margin, and it's otherwise too close to tell if one is within that margin. Signs are counted likewise. A percentage is null where the mean size is within the margin. Agreement between methods doesn't show that they're right.", "quantities": [{"quantity": "the reaction's enthalpy at 298 K, in kJ/mol", "methods_and_checks": ["Single points, in Gaussian bases, on PBE0-D3(BJ) structures, with shared vibrational and spin–orbit terms. CCSD(T) is in a triple-zeta basis, with MP2's correction to quadruple zeta. A member may never have been made. The check that follows covers only the members that are marked as within it. On 36 measured main-group bond enthalpies (nearly all to H, halogens or alkyls, and none of them to Ga or In), ωB97M-V is off by a mean of 10 kJ/mol (3.1%), and passes the marks that were set beforehand."], "members": [{"member": "B(NMe2)2(OiPr)", "ωB97M-V": 542.2, "PBE0-D3(BJ)": 510.5, "r²SCAN-D4": 499.5, "ωB97M(2)": 540.1, "CCSD(T)": 540.2}, {"member": "B(NMe2)(OiPr)2", "ωB97M-V": 542.1, "PBE0-D3(BJ)": 511.0, "r²SCAN-D4": 499.6, "ωB97M(2)": 538.5, "CCSD(T)": 540.3}, {"member": "B(OiPr)3", "ωB97M-V": 574.2, "PBE0-D3(BJ)": 542.4, "r²SCAN-D4": 533.0, "ωB97M(2)": 571.7, "CCSD(T)": 574.2}], "agreement": {"margin": 4.0, "all methods": {"on_each_member's_sign": {"agree": 3, "disagree": 0}, "on_each_pair's_order": {"agree": 2, "disagree": 0, "too_close_to_tell": 1}}, "PBE0-D3(BJ) against ωB97M-V": {"on_each_member's_sign": {"agree": 3, "disagree": 0}, "on_each_pair's_order": {"agree": 2, "disagree": 0, "too_close_to_tell": 1}, "mean_difference": -31.5, "mean_absolute_difference_as_percent_of_the_mean_size": 5.7, "mean_absolute_difference_in_changes_between_members_as_percent_of_their_mean_size": 2.2}, "r²SCAN-D4 against ωB97M-V": {"on_each_member's_sign": {"agree": 3, "disagree": 0}, "on_each_pair's_order": {"agree": 2, "disagree": 0, "too_close_to_tell": 1}, "mean_difference": -42.1, "mean_absolute_difference_as_percent_of_the_mean_size": 7.6, "mean_absolute_difference_in_changes_between_members_as_percent_of_their_mean_size": 4.7}, "ωB97M(2) against ωB97M-V": {"on_each_member's_sign": {"agree": 3, "disagree": 0}, "on_each_pair's_order": {"agree": 2, "disagree": 0, "too_close_to_tell": 1}, "mean_difference": -2.73, "mean_absolute_difference_as_percent_of_the_mean_size": 0.5, "mean_absolute_difference_in_changes_between_members_as_percent_of_their_mean_size": 4.7}, "CCSD(T) against ωB97M-V": {"on_each_member's_sign": {"agree": 3, "disagree": 0}, "on_each_pair's_order": {"agree": 2, "disagree": 0, "too_close_to_tell": 1}, "mean_difference": -1.27, "mean_absolute_difference_as_percent_of_the_mean_size": 0.2, "mean_absolute_difference_in_changes_between_members_as_percent_of_their_mean_size": 6.2}}}, {"quantity": "the length of the bond that breaks, in Å", "methods_and_checks": ["Relaxed in PBE0-D3(BJ), in the DFT code. On 33 measured gas-phase bond lengths, PBE0-D3(BJ) is off by a mean of 0.009 Å (0.5%), and passes the marks that were set beforehand."], "members": [{"member": "B(NMe2)2(OiPr)", "PBE0-D3(BJ)": 1.386}, {"member": "B(NMe2)(OiPr)2", "PBE0-D3(BJ)": 1.38}, {"member": "B(OiPr)3", "PBE0-D3(BJ)": 1.364}]}]}